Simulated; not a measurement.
{"formula": "Fe4AlSi3", "space_group": "P4/mmm", "property": "surface energy and work function", "of": {"face": "(1 0 1)", "terminations": ["AlSi, with 2 Fe at 0.79 Å beneath it as cut", "2 Fe, with 2 Si at 0.79 Å beneath it as cut"]}, "method": {"name": "r²SCAN on a slab", "program": "dft", "known_error": "In our r²SCAN tests, work functions were 0.2 eV too low on average and up to 0.7 (37 faces of 16 crystals), and five elements' mean surface energies within 21% of measurement; compounds' are untested."}, "notes": ["The slab has no spin, so any moment that Fe would take up at the face is left out.", "The surface stress is rough: in our test on one face of a metal, it went from 0.8 to 1.9 N/m with the mesh and the thickness.", "The cut breaks 30.6 Fe–Si (2.36 to 2.40 Å), 22.9 Fe–Fe (2.67 to 2.84 Å), 15.3 Fe–Al (2.40 Å) and 11.5 Al–Si (2.75 Å) bonds per nm², for the two new faces together.", "The slab's two sides differ, so its energy and stress are their means, and any pair of numbers is in the order of the terminations.", "The slab is bare and stoichiometric. A learned potential (PET-OMat) chose its cut and starting positions, from which r²SCAN relaxed it, with its middle held. A reconstruction may have been missed, and no other thickness was tried.", "The remaining notes are on the crystal's structure and ground state.", "r²SCAN puts the magnetic metals Cr, Fe and Co too low in energy beside many of their compounds, so one that has been made can seem unstable, most of all where that element is among its competing phases."], "values": {"mean_surface_energy_J_per_m2": 3.1, "work_function_eV": [5.01, 4.23], "mean_tensile_surface_stress_averaged_over_directions_N_per_m": 3.5, "outer_atoms_move_out_from_slab_middle_A": [{"Al": 0.14, "Si": 0.01}, {"Fe": -0.14}]}, "structure": {"cell": {"a": 3.883, "c": 5.505}, "sites": [["Fe", "4i", 0, 0.5, 0.2576], ["Al", "1a", 0, 0, 0], ["Si", "1b", 0, 0, 0.5], ["Si", "1c", 0.5, 0.5, 0], ["Si", "1d", 0.5, 0.5, 0.5]], "relaxed_in": "r²SCAN", "starting_structure": "a calculated one from the Alexandria database", "slab": {"atoms": 32, "thickness_A": 12.7, "surface_cell": {"a": 3.88, "b": 6.74, "gamma": 90.0}}}, "ground_state": {"method": "r²SCAN", "program": "dft", "energy_above_hull_meV_per_atom": 1, "magnetic_order": "none"}, "notes_on_the_results": {"notes": ["Another cut of this face gives 2.89 J/m², as the mean of its two sides."]}, "run_times": {"this_property": ["The learned potential PET-OMat, first guess at the structure, which DFT may not use (8 atoms): 10 s on 4 vCPUs (AMD EPYC).", "The learned potential PET-OMat, screening and relaxations of candidate slabs, 4 runs (at most 112 atoms): from 25 s (1 face) to 3.0 min (13 faces) on 16 vCPUs (AMD EPYC), summing to 5.4 min.", "r²SCAN relaxation in a fixed cell, 5 runs (cell with vacuum): from 29 s (24 atoms, 70 k-points, 5 steps) to 76 s (32 atoms, 60 k-points, 7 steps) on 16 vCPUs, summing to 4.1 min.", "r²SCAN single point, 6 runs: from 11 s (16 atoms, 1,200 k-points) to 65 s (32 atoms, 126 k-points, cell with vacuum) on 16 vCPUs (AMD EPYC), summing to 4.1 min.", "r²SCAN single point, 3 runs (8 atoms): from 18 s (2,352 k-points) to 53 s (2,646 k-points) on 4 vCPUs (AMD EPYC), summing to 1.7 min.", "Together these used 3.7 vCPU-hours.", "These runs were for 5 cuts of its faces together."]}}